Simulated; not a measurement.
{"formula": "Sr(OH)Cl·4H2O", "space_group": "P-1", "property": "relaxed structure and formation energy", "method": {"name": "r²SCAN+rVV10", "program": "dft", "known_error": "On layered crystals in our tests, it missed measured formation enthalpies by 0.08 eV per atom and volumes by 1.9% on average. Its competing phases and elements may have used any of our builds. Put on one zero, their energies agreed within 0.13 meV per atom in nine of ten, but about one magnetic run in fifty ended in another state."}, "notes": ["The hull is built from a list of measured and predicted phases of these elements, in the same method. Most of those were relaxed by a learned potential and then loosely by DFT, which in a few left the potential's cell as it was.", "The formation energy leaves out zero-point energy, which matters with so much hydrogen.", "A label such as O1 counts that element's sites, in the structure's order.", "Our list of phases has no other structure of this formula, so none was compared.", "The gap in r²SCAN+rVV10 is typically 20 to 30% too narrow, by our tests."], "structure": {"cell": {"a": 5.94, "b": 7.181, "c": 7.618, "alpha": 89.89, "beta": 72.02, "gamma": 88.76}, "sites": [["Sr", "2i", 0.1729, 0.4488, 0.2158], ["O", "2i", 0.1449, 0.6656, 0.9354], ["O", "2i", 0.1786, 0.669, 0.4989], ["O", "2i", 0.1943, 0.3123, 0.6844], ["O", "2i", 0.4611, 0.3272, 0.903], ["O", "2i", 0.4789, 0.2997, 0.351], ["H", "2i", 0.1123, 0.7931, 0.9797], ["H", "2i", 0.1179, 0.1914, 0.7033], ["H", "2i", 0.153, 0.7935, 0.4576], ["H", "2i", 0.2947, 0.674, 0.8275], ["H", "2i", 0.3053, 0.3112, 0.5523], ["H", "2i", 0.3152, 0.682, 0.5501], ["H", "2i", 0.365, 0.3193, 0.8169], ["H", "2i", 0.4626, 0.7952, 0.1031], ["H", "2i", 0.4549, 0.1701, 0.3283], ["Cl", "2i", 0.1633, 0.0084, 0.2125]], "relaxed_in": "r²SCAN+rVV10", "before_relaxation": {"source": "a calculated one from the Materials Project", "space_group": "P-1", "cell": {"a": 5.964, "b": 7.459, "c": 7.754, "alpha": 89.65, "beta": 72.17, "gamma": 87.78}, "sites": [["Sr", "2i", 0.1762, 0.458, 0.2154], ["O", "2i", 0.1445, 0.6623, 0.9271], ["O", "2i", 0.1733, 0.6656, 0.5041], ["O", "2i", 0.1976, 0.303, 0.6871], ["O", "2i", 0.4606, 0.3227, 0.9049], ["O", "2i", 0.477, 0.3028, 0.3532], ["H", "2i", 0.0969, 0.7878, 0.9599], ["H", "2i", 0.1189, 0.1867, 0.705], ["H", "2i", 0.1374, 0.7884, 0.4717], ["H", "2i", 0.2963, 0.6704, 0.8202], ["H", "2i", 0.3068, 0.3045, 0.5552], ["H", "2i", 0.3136, 0.6781, 0.5521], ["H", "2i", 0.3641, 0.3117, 0.8187], ["H", "2i", 0.4545, 0.7946, 0.1023], ["H", "2i", 0.4588, 0.1767, 0.3282], ["Cl", "2i", 0.1557, 0.0059, 0.218]]}}, "values": {"formation_energy_eV_per_atom": -1.416, "energy_above_hull_meV_per_atom": 0, "cohesive_energy_eV_per_atom": 3.82, "band_gap_eV": 5.28, "gap_is_direct": true, "least_direct_gap_eV": 5.28, "density_g_per_cm3": 2.28, "volume_Å3_per_atom": 9.66, "magnetic_order": "none", "dimensions_of_bonding": 2, "is_polar": false, "nearest_neighbours_Å": {"O–H": 0.97, "H–Cl": 2.17, "Sr–O": 2.56}, "neighbours": {"Sr": "8 O at 2.56 to 2.69 Å and 1 Cl at 3.16 Å", "O1, O2 and O4": "2 H at 0.97 to 1.01 Å (104 to 105° apart) and 2 Sr at 2.61 to 2.69 Å (Sr–O–Sr 105 to 113°)", "O3": "2 H at 0.98 and 1.02 Å (106° apart) and 1 Sr at 2.66 Å", "O5": "1 H at 0.97 Å and 1 Sr at 2.56 Å", "H1, H3, H8 and H9": "1 O at 0.97 Å, facing 1 Cl at 2.27 to 2.48 Å (O–H···Cl 133 to 155°)", "H2": "1 O at 0.98 Å, facing 1 Cl at 2.17 Å (O–H···Cl 159°)", "H4, H5, H6 and H7": "1 O at 1.00 to 1.02 Å, facing 1 O at 1.56 to 1.64 Å (O–H···O 175 to 177°)", "Cl": "1 H at 2.17 Å (bonded to another atom) and 1 Sr at 3.16 Å"}, "lowest_mixture_of_other_formulas": [{"formula": "Sr(OH)2·8H2O", "space_group": "P4/ncc", "share_of_atoms": 0.725, "formation_energy_eV_per_atom": -1.251, "structure_is_from": "the Materials Project"}, {"formula": "SrCl2·2H2O", "space_group": "C2/c", "share_of_atoms": 0.225, "formation_energy_eV_per_atom": -1.719, "structure_is_from": "the Materials Project"}, {"formula": "Sr(OH)Cl", "space_group": "P6_3mc", "share_of_atoms": 0.05, "formation_energy_eV_per_atom": -2.399, "structure_is_from": "the Materials Project"}], "energy_above_that_mixture_meV_per_atom": -2}, "notes_on_the_results": {"notes": ["DFT reaches this structure both by itself and after a learned potential has taken the relaxation's first steps. No distortion of lower symmetry was looked for, except any that an order of spins or orbitals brings, so the crystal may be unstable against one.", "Through its 8 O and 1 Cl, Sr shares edges with 3 Sr.", "The strongest bonds, judged by their lengths, form layers, and the shortest contact between those is H–Cl at 2.17 Å. Between atoms other than H it is O–Cl at 3.10 Å.", "The formation energy is relative to fcc Sr (ferromagnetic in r²SCAN+rVV10, unlike the real metal; the moments lower that metal by about 8 meV per Sr atom), O₂ molecules, H₂ molecules and Cl₂ molecules.", "The relaxed crystal is itself among the listed phases, one from the Materials Project, and the Materials Project or the COD lists a sample in its space group.", "No moments survive from a start with parallel spins.", "The band gap is direct, at Γ. The valence bands are as high at a point near k = (0.39, 0.11, 0.13), to within 0.01 eV. Here k is in the reciprocal axes of the conventional cell."]}, "run_times": {"relaxation_and_ground_state": ["The learned potential PET-MAD, first guess at the structure, which DFT may not use (32 atoms): 32 s on 4 vCPUs (AMD EPYC).", "r²SCAN+rVV10 single point, 2 runs (32 atoms, 36 k-points, spin-polarised): 9 to 13 s each on 16 vCPUs (AMD EPYC).", "r²SCAN+rVV10 relaxation, 4 runs (32 atoms): from 8 s (24 k-points, 4 steps) to 19 s (36 k-points, 9 steps) on 16 vCPUs (AMD EPYC), summing to 58 s.", "r²SCAN+rVV10 single point with band energies, 2 runs (32 atoms, 36 k-points): 8 s (bands at 30 k-points) and 11 s (bands at 140 k-points) on 16 vCPUs (AMD EPYC).", "Together these used 29 vCPU-minutes."]}}